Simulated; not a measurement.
{"conductor": "Rh (fcc)", "boundary": "Σ89 (850)[001] symmetric tilt boundary", "disorientation_deg": 26.0, "series": ["The resistance of grain boundaries in Rh (fcc): symmetric tilt about [001]", "The resistance of the Σ89 (850)[001] symmetric tilt boundary in cubic conductors"], "method": "Landauer transmission at zero bias between two semi-infinite perfect crystals, from plane-wave PAW DFT in our DFT code, in r²SCAN, PBEsol and LAK (the meta-GGA of Lebeda, Aschebrock and Kümmel), all on one structure. The junction's potential comes from a slab of 252 atoms, with about 15 Å or more of each crystal, k-points that span 38 Å or more, a Gaussian smearing of 0.1 eV and no search for lower electronic states. Each crystal's potential comes from a bulk run of its own. The plane waves fade out smoothly around 450 eV in r²SCAN, 360 eV in PBEsol and 570 eV in LAK. The conductance per area, G, is averaged over the electrons' energies at 300 K, with the atoms at rest, and is summed over 212 inequivalent k-points in r²SCAN, which the program refined. With G₁ and G₂ the perfect crystals' ballistic conductances, the specific resistance is 1/G − (1/G₁ + 1/G₂)/2, a formula that takes the arriving electrons' directions to be randomised. 1 fΩ m² is 10⁻¹⁵ Ω m². In r²SCAN, PBEsol and LAK we left out the program's second self-consistent run, at 300 K and on refined k-points.", "structure_found_by": "The clean boundary is flat, ordered and at 0 K. 2,791 trials on interatomic potentials, ranked by the learned potential PET-MAD, proposed its forms. r²SCAN relaxed the best in a periodic bicrystal, whose boundaries are about 15 Å apart, and this is the lowest that ended soundly, or the simplest that ties with it. It was then set between two perfect crystals at r²SCAN's lattice, which were held at the offset of that bicrystal's grains, and r²SCAN relaxed the 21 Å between them again, in a slab with about 7 Å or more of each.", "tests": "On 15 ordered grain boundaries in 11 conductors, 25 Å of each crystal in the slab changed the resistance by at most 0.5%. Relaxing a region about 10 Å thicker around each of those boundaries changed its resistance by at most 2%. As a second code, SIESTA with TBtrans repeated 200 of our smaller ordered boundaries in PBEsol, on the same structures and by the same formula. Of those, 95 had a guest, and 183 were drawn at random. It gave no result on 2 more. Our DFT code's whole resistance differed from SIESTA's by a median 1.3%, and by at most 20%.", "lab_check": "This method missed its lab check. As a share of what measured polycrystals show for each boundary crossed, which is itself uncertain by up to twofold, the median resistance of clean coincidence boundaries was about 90% in Al, 20% in Cu and 20% in Ni. Against less certain measurements it was about 50% in Au and 80% in Mo. Aluminium's coherent twin resisted 9 times as much as in its one measurement, in each of two programs. Earlier studies by this method missed too, as real boundaries in bulk metals resisted more than the calculated ones.", "doubts": ["Some of these results are doubtful; see the notes after them."], "results": {"r²SCAN": {"specific_resistance_fOhm_m2": 0.313, "conductance_per_fOhm_m2": 1.351, "perfect_crystal's_ballistic_conductance_per_fOhm_m2": 2.34, "percent_of_channels_reflected": 42.3, "program's_estimate_of_the_k_sum's_error_in_the_conductance_percent": 0.8}, "PBEsol": {"specific_resistance_fOhm_m2": 0.322, "conductance_per_fOhm_m2": 1.331, "perfect_crystal's_ballistic_conductance_per_fOhm_m2": 2.33, "percent_of_channels_reflected": 42.9, "program's_estimate_of_the_k_sum's_error_in_the_conductance_percent": 0.9}, "LAK": {"specific_resistance_fOhm_m2": 0.302, "conductance_per_fOhm_m2": 1.382, "perfect_crystal's_ballistic_conductance_per_fOhm_m2": 2.37, "percent_of_channels_reflected": 41.7, "program's_estimate_of_the_k_sum's_error_in_the_conductance_percent": 0.8}}, "range_across_methods_as_percent_of_their_mean": 6.5, "resistivity_that_one_such_boundary_across_a_line_every_10_nm_would_add_uOhm_cm": {"r²SCAN": 3.13, "PBEsol": 3.22, "LAK": 3.02}, "copper_calculated_likewise": {"boundary": "Σ89 (850)[001] symmetric tilt boundary", "specific_resistance_fOhm_m2": {"r²SCAN": 0.128, "PBEsol": 0.126, "LAK": 0.132}, "this_boundary's_over_that": {"r²SCAN": 2.4, "PBEsol": 2.6, "LAK": 2.3}}, "the_boundary": {"about": "In r²SCAN, for the clean boundary in the periodic bicrystal. A bond joins atoms within 3.24 Å. An atom is disturbed if its neighbours lie, as a root mean square, over a tenth of the shortest bond from their places in either grain.", "lattice_constants_A": [3.801, 3.801, 3.801], "energy_J_m2": 1.615, "excess_volume_A3_per_A2": 0.34, "repeat's_area_A2": 68.1, "the_boundary's_plane_is": "no mirror or glide plane", "disturbed_atoms_per_nm2": 29.4, "net_bonds_missing_per_nm2": 13.2, "shortest_distances_A": {"bicrystal": {"Rh–Rh": 2.37}, "bulk": {"Rh–Rh": 2.69}}}, "its_electrons": {"method": "r²SCAN", "percent_reflected_at_0.15_eV_below_the_Fermi_level_at_it_and_0.15_eV_above": [43, 43, 42], "least_and_most_Bader_charge_e": {"between_the_crystals": {"Rh": [-0.03, 0.02]}, "in_the_lower_crystal": {"Rh": 0.0}}}, "structure": {"repeat_in_the_plane_A": [[3.8006, 0.0, 0.0], [-1.9003, 17.9275, 0.0]], "lower_crystal": {"fills_the_heights_below_A": 4.411, "vectors_A": [[-3.8006, 0.0, 0.0], [-1.9003, -17.9275, 0.0], [1.9003, 6.8487, 0.2014]], "atoms_A": [["Rh", 0.95, 13.088, 7.533]]}, "atoms_between_A": [["Rh", 0.95, -0.011, 4.512], ["Rh", 2.85, 6.851, 4.703], ["Rh", 0.95, 13.692, 4.916], ["Rh", 0.95, 2.614, 5.099], ["Rh", -0.95, 9.474, 5.316], ["Rh", 0.95, 16.302, 5.535], ["Rh", 0.95, 5.237, 5.714], ["Rh", -0.95, 12.082, 5.946], ["Rh", 2.85, 0.988, 6.121], ["Rh", 0.95, 7.859, 6.31], ["Rh", -0.95, 14.695, 6.534], ["Rh", 2.85, 3.619, 6.693], ["Rh", 0.95, 10.476, 6.94], ["Rh", -0.95, 17.302, 7.142], ["Rh", 2.85, 6.245, 7.319], ["Rh", 0.95, 13.088, 7.548], ["Rh", 0.95, 2.002, 7.7], ["Rh", 2.85, 8.872, 7.909], ["Rh", 0.95, 15.689, 8.171], ["Rh", 0.95, 4.628, 8.312], ["Rh", -0.95, 11.477, 8.584], ["Rh", 2.85, 0.382, 8.738], ["Rh", 0.95, 7.266, 8.913], ["Rh", -0.95, 14.086, 9.167], ["Rh", 2.85, 3.021, 9.278], ["Rh", 0.95, 9.875, 9.564], ["Rh", -0.95, 16.687, 9.786], ["Rh", 2.85, 5.65, 9.937], ["Rh", 0.95, 12.483, 10.195], ["Rh", 0.95, 1.399, 10.298], ["Rh", 2.85, 8.29, 10.504], ["Rh", 0.95, 15.09, 10.823], ["Rh", 0.95, 4.032, 10.905], ["Rh", -0.95, 10.858, 11.232], ["Rh", 0.95, 17.695, 11.371], ["Rh", 0.95, 6.657, 11.496], ["Rh", -0.95, 13.497, 11.797], ["Rh", 2.85, 2.454, 11.838], ["Rh", 0.95, 9.257, 12.243], ["Rh", -0.95, 16.092, 12.469], ["Rh", 2.85, 5.028, 12.549], ["Rh", 0.95, 11.81, 12.829], ["Rh", 0.95, 0.808, 12.866], ["Rh", 2.85, 7.65, 13.003], ["Rh", 0.95, 14.52, 13.54], ["Rh", 0.95, 3.462, 13.573], ["Rh", 0.95, 17.083, 14.093], ["Rh", 0.95, 5.999, 14.11], ["Rh", -0.95, 10.064, 14.181], ["Rh", -0.95, 12.833, 14.246], ["Rh", 2.85, 1.817, 14.257], ["Rh", 2.85, 7.214, 15.372], ["Rh", 2.85, 4.473, 15.427], ["Rh", -0.95, 15.574, 15.432], ["Rh", 0.95, 0.438, 15.457], ["Rh", 0.95, 11.506, 15.494], ["Rh", 0.95, 8.93, 15.999], ["Rh", 2.85, 1.995, 16.61], ["Rh", -0.95, 13.117, 16.644], ["Rh", 0.95, 6.201, 16.756], ["Rh", 0.95, 17.225, 16.861], ["Rh", -0.95, 10.486, 17.061], ["Rh", 0.95, 3.632, 17.322], ["Rh", 0.95, 14.709, 17.431], ["Rh", 2.85, 7.891, 17.777], ["Rh", 0.95, 0.981, 18.031], ["Rh", 0.95, 12.1, 18.141], ["Rh", 2.85, 5.229, 18.321], ["Rh", -0.95, 16.29, 18.498], ["Rh", 0.95, 9.473, 18.719], ["Rh", 2.85, 2.646, 19.05], ["Rh", -0.95, 13.722, 19.163], ["Rh", 0.95, 6.862, 19.362], ["Rh", 2.85, -0.017, 19.553], ["Rh", -0.95, 11.088, 19.708], ["Rh", 0.95, 4.239, 19.975], ["Rh", 0.95, 15.311, 20.131], ["Rh", 2.85, 8.475, 20.369], ["Rh", 0.95, 1.608, 20.603], ["Rh", 0.95, 12.702, 20.753], ["Rh", 2.85, 5.851, 20.951], ["Rh", -0.95, 16.904, 21.154], ["Rh", 0.95, 10.074, 21.348], ["Rh", 2.85, 3.232, 21.616], ["Rh", -0.95, 14.303, 21.778], ["Rh", 0.95, 7.467, 21.975], ["Rh", 2.85, 0.599, 22.178], ["Rh", -0.95, 11.686, 22.355], ["Rh", 0.95, 4.844, 22.58], ["Rh", 0.95, 15.907, 22.77], ["Rh", -0.95, 9.076, 22.989], ["Rh", 0.95, 2.221, 23.202], ["Rh", 0.95, 13.293, 23.38], ["Rh", 2.85, 6.453, 23.578], ["Rh", -0.95, 17.52, 23.779], ["Rh", 0.95, 10.681, 23.973], ["Rh", 2.85, 3.838, 24.2], ["Rh", -0.95, 14.91, 24.383], ["Rh", 0.95, 8.066, 24.584], ["Rh", 2.85, 1.209, 24.786], ["Rh", -0.95, 12.295, 24.992], ["Rh", 0.95, 5.451, 25.2], ["Rh", 0.95, 16.523, 25.396], ["Rh", -0.95, 9.678, 25.6]], "upper_crystal": {"fills_the_heights_above_A": 25.697, "vectors_A": [[3.8006, 0.0, 0.0], [1.9003, 17.9275, 0.0], [-1.9003, -6.8487, 0.2014]], "atoms_A": [["Rh", 0.95, 4.839, 22.574]]}}, "notes_on_the_results": {"doubts": ["In the transmission's longer slab r²SCAN leaves a force of 0.10 eV/Å on a relaxed atom."]}, "run_times": ["r²SCAN relaxation between two leads, in our DFT code (174 atoms): 31 s on one H100.", "r²SCAN transmission in our DFT code (252 atoms): 473 s on one H100.", "PBEsol transmission in our DFT code (252 atoms): 493 s on one H100.", "LAK transmission in our DFT code (252 atoms): 521 s on one H100."]}